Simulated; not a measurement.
{"formula": "Li2TiF6", "space_group": "P4_2/mnm", "property": "relaxed structure and formation energy", "method": {"name": "r²SCAN", "program": "dft", "known_error": "On oxides and halides in our tests, it missed measured formation enthalpies by 0.07 eV per atom and volumes by 1% on average. Its competing phases and elements may have used one too. Put on one zero, their energies agreed within 0.13 meV per atom in nine of ten, but about one magnetic run in fifty ended in another state."}, "notes": ["A learned potential took the relaxation's first steps, and DFT finished it. No distortion of lower symmetry was looked for, except any that an order of spins or orbitals brings, so the crystal may be unstable against one.", "The hull is built from a list of measured and predicted phases of these elements, in the same method. Most of those were relaxed by a learned potential and then loosely by DFT, which in a few left the potential's cell as it was.", "In our tests the cohesive energies of 22 transition metals missed by 0.4 eV per atom on average, and a compound carries its elements' errors in proportion.", "A label such as F1 counts that element's sites, in the structure's order.", "The formation energy is relative to bcc Li, ω-Ti (lower in r²SCAN than its usual form) and F₂ molecules.", "The gap of a halide in r²SCAN is typically 25 to 35% too narrow, by our tests."], "values": {"formation_energy_eV_per_atom": -3.507, "energy_above_hull_meV_per_atom": 0, "cohesive_energy_eV_per_atom": 4.96, "band_gap_eV": 5.11, "gap_is_direct": true, "least_direct_gap_eV": 5.11, "density_g_per_cm3": 3.08, "volume_Å3_per_atom": 10.54, "magnetic_order": "none", "dimensions_of_bonding": 3, "is_polar": false, "nearest_neighbours_Å": {"Ti–F": 1.87, "Li–F": 2.0}, "neighbours": {"Li": "6 F (4 at 2.00 and 2 at 2.07 Å) [LiF₆ octahedron, angles 76 to 98°]", "Ti": "6 F (4 at 1.87 and 2 at 1.88 Å) [TiF₆ octahedron, angles 86 to 94°]", "F1": "1 Ti at 1.88 Å and 2 Li at 2.00 Å", "F2": "1 Ti at 1.87 Å and 2 Li at 2.00 and 2.07 Å"}, "shortest_distances_of_other_pairs_Å": {"Li–Li": 2.87, "Li–Ti": 3.0}, "lowest_mixture_of_other_formulas": [{"formula": "LiTiF5", "space_group": "C2/c", "share_of_atoms": 0.778, "formation_energy_eV_per_atom": -3.537, "structure_is_from": "Alexandria"}, {"formula": "LiF", "space_group": "Fm-3m", "share_of_atoms": 0.222, "formation_energy_eV_per_atom": -3.171, "structure_is_from": "the Materials Project"}], "energy_above_that_mixture_meV_per_atom": -52}, "measured": ["Measured at an unlisted temperature: a = 4.630 Å and c = 8.935 Å (Portier et al., Journal of Solid State Chemistry, 1969; COD 1000167). The relaxed volume is 1.0% smaller. In the measured cell, the relaxed fractional coordinates put every atom within 0.12 Å of its measured place.", "Measured: volume 10.64 Å³/atom (diffraction)."], "structure": {"cell": {"a": 4.623, "c": 8.876}, "sites": [["Li", "4e", 0, 0, 0.3384], ["Ti", "2a", 0, 0, 0], ["F", "4f", 0.2874, 0.2874, 0], ["F", "8j", 0.3056, 0.3056, 0.3452]], "relaxed_in": "r²SCAN", "before_relaxation": {"source": "a measured one from the Crystallography Open Database", "space_group": "P4_2/mnm", "cell": {"a": 4.63, "c": 8.935}, "sites": [["Li", "4e", 0, 0, 0.333], ["Ti", "2a", 0, 0, 0], ["F", "4f", 0.289, 0.289, 0], ["F", "8j", 0.309, 0.309, 0.333]]}}, "notes_on_the_results": {"notes": ["Through its 6 F, Li shares edges with 1 Li and 1 Ti, and corners with 4 Li (Li–F–Li 126°) and 4 Ti. Through its 6 F, Ti shares edges with 2 Li, and corners with 8 Li.", "Another structure of this formula, one built by analogy with a form of Li₂HfF₆, in space group P-31m, lies 1 meV per atom above the crystal, which counts as a tie, and its volume is about 5% smaller.", "The relaxed crystal is itself among the listed phases, one from the Materials Project, and the Materials Project or the COD lists a sample in its space group.", "No moments survive from a start with parallel spins.", "The band gap is direct, at Γ."]}, "run_times": {"relaxation_and_ground_state": ["r²SCAN single point, 2 runs (18 atoms): 7 s (75 k-points, spin-polarised) and 8 s (192 k-points) on 4 vCPUs (Intel Xeon 6975P-C).", "r²SCAN relaxation (18 atoms, 75 k-points, 5 steps): 11 s on 4 vCPUs (Intel Xeon 6975P-C).", "r²SCAN single point with band energies, 2 runs (18 atoms, 75 k-points): 6 s (bands at 3 k-points) and 12 s (bands at 58 k-points) on 4 vCPUs (AMD EPYC).", "Together these used 2.9 vCPU-minutes."]}}